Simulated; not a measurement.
{"formula": "Mn5Si3", "space_group": "P6_3/mcm", "property": "phonon spectrum", "method": {"name": "harmonic phonons by finite displacements in r²SCAN", "program": "The DFT code for the forces and phonopy 4.13 for the interpolation, with our own scripts for the force constants and sums", "known_error": "In our tests on crystals that r²SCAN makes magnetic metals, the highest optical frequency at Γ, without any longitudinal shift, was typically 4% from the measured one and at worst 19% (12 crystals), but it gave a stable ferromagnet (hcp Co) a large imaginary mode in two programs."}, "notes": ["Those differ slightly, which adds to the error of any difference between the runs, and can by itself fail a check.", "The force constants are from frozen waves at 6 distinct wavevectors, on a superlattice that is at least 13 Å across.", "The electrons are smeared by 0.15 eV, which weakens any anomaly that comes from the Fermi surface.", "The sums over the modes are given whether or not the crystal survives to each temperature, and leave out anharmonicity, thermal expansion, the electrons' part and the spins' part.", "The k-points can move a metal's low modes far: in our tests a denser mesh raised one by half in one metal, and made a large imaginary one real in another.", "An instability that the Fermi surface causes between the calculated wavevectors could be missed, as could a weak one to a uniform strain.", "The Debye temperature is that of a Debye spectrum with the same mean frequency, and can lie far from the usual one, which rests on the sound waves.", "The dispersion's lines are in the reciprocal axes of the conventional cell, and run from Γ up to the wave that doubles the primitive cell. A point with * is interpolated, which is least sure for the lowest branches, and can make a real mode imaginary.", "The remaining notes are on the crystal's structure and ground state.", "r²SCAN can give a metal moments that are too large, or that the real one lacks, and can choose the wrong order.", "r²SCAN's large moments on Mn made several metals' volumes over 5% too large in our tests."], "structure": {"cell": {"a": 6.961, "c": 4.822}, "sites": [["Mn", "4d", "1/3", "2/3", 0], ["Mn", "6g", 0.2429, 0, 0.25], ["Si", "6g", 0.5999, 0, 0.25]], "relaxed_in": "r²SCAN", "starting_structure": "a measured one from the Crystallography Open Database"}, "values": {"has_imaginary_modes": false, "highest_frequency_cm-1": 444, "optical_frequencies_at_gamma_cm-1": [98, 98, 140, 140, 144, 160, 160, 161, 168, 186, 186, 188, 190, 190, 201, 201, 203, 203, 207, 222, 222, 228, 228, 244, 248, 248, 273, 273, 281, 319, 319, 343, 353, 371, 377, 377, 385, 385, 399, 399, 405, 406, 410, 410, 444], "frequencies_at_zone_boundary_cm-1": {"M": [81, 84, 94, 105, 121, 122, 125, 142, 144, 149, 164, 166, 171, 176, 179, 189, 192, 197, 200, 200, 210, 212, 212, 222, 225, 232, 234, 249, 271, 275, 279, 288, 311, 323, 334, 356, 363, 364, 376, 379, 383, 387, 399, 414, 416, 422, 431, 434], "A": [119, 119, 119, 119, 154, 154, 155, 155, 155, 155, 170, 170, 176, 176, 176, 176, 194, 194, 205, 205, 205, 205, 229, 229, 233, 233, 233, 233, 294, 294, 294, 294, 300, 300, 333, 333, 371, 371, 384, 384, 384, 384, 404, 404, 404, 404, 420, 420], "L": [132, 132, 135, 135, 154, 154, 156, 156, 156, 156, 157, 157, 168, 168, 188, 188, 194, 194, 204, 204, 211, 211, 218, 218, 224, 224, 257, 257, 275, 275, 295, 295, 309, 309, 325, 325, 366, 366, 382, 382, 382, 382, 407, 407, 414, 414, 415, 415]}, "dispersion_cm-1": {"(ζ, 0, 0)": {"ζ = 0": [0, 0, 0, 98, 98, 140, 140, 144, 160, 160, 161, 168, 186, 186, 188, 190, 190, 201, 201, 203, 203, 207, 222, 222, 228, 228, 244, 248, 248, 273, 273, 281, 319, 319, 343, 353, 371, 377, 377, 385, 385, 399, 399, 405, 406, 410, 410, 444], "ζ = 1/4*": [49, 51, 93, 99, 100, 133, 135, 142, 143, 162, 163, 164, 175, 178, 182, 187, 194, 197, 201, 204, 205, 214, 220, 222, 223, 224, 246, 251, 266, 274, 276, 280, 316, 321, 338, 353, 365, 377, 378, 379, 383, 387, 398, 411, 412, 417, 422, 440], "ζ = 1/2": [81, 84, 94, 105, 121, 122, 125, 142, 144, 149, 164, 166, 171, 176, 179, 189, 192, 197, 200, 200, 210, 212, 212, 222, 225, 232, 234, 249, 271, 275, 279, 288, 311, 323, 334, 356, 363, 364, 376, 379, 383, 387, 399, 414, 416, 422, 431, 434]}, "(ζ, ζ, 0)": {"ζ = 0": [0, 0, 0, 98, 98, 140, 140, 144, 160, 160, 161, 168, 186, 186, 188, 190, 190, 201, 201, 203, 203, 207, 222, 222, 228, 228, 244, 248, 248, 273, 273, 281, 319, 319, 343, 353, 371, 377, 377, 385, 385, 399, 399, 405, 406, 410, 410, 444], "ζ = 1/3*": [97, 97, 97, 107, 107, 112, 118, 118, 144, 168, 168, 169, 169, 186, 195, 196, 196, 199, 199, 200, 203, 203, 209, 219, 224, 224, 238, 238, 271, 277, 277, 302, 302, 323, 342, 342, 359, 372, 376, 376, 387, 387, 401, 413, 413, 424, 433, 433], "ζ = 1/2": [81, 84, 94, 105, 121, 122, 125, 142, 144, 149, 164, 166, 171, 176, 179, 189, 192, 197, 200, 200, 210, 212, 212, 222, 225, 232, 234, 249, 271, 275, 279, 288, 311, 323, 334, 356, 363, 364, 376, 379, 383, 387, 399, 414, 416, 422, 431, 434]}, "(0, 0, ζ)": {"ζ = 0": [0, 0, 0, 98, 98, 140, 140, 144, 160, 160, 161, 168, 186, 186, 188, 190, 190, 201, 201, 203, 203, 207, 222, 222, 228, 228, 244, 248, 248, 273, 273, 281, 319, 319, 343, 353, 371, 377, 377, 385, 385, 399, 399, 405, 406, 410, 410, 444], "ζ = 1/4": [62, 62, 114, 126, 126, 147, 148, 148, 153, 153, 167, 177, 181, 181, 188, 190, 197, 202, 202, 203, 203, 206, 206, 229, 229, 237, 243, 243, 247, 280, 280, 295, 310, 310, 334, 351, 370, 379, 379, 386, 386, 393, 400, 400, 409, 409, 409, 434], "ζ = 1/2": [119, 119, 119, 119, 154, 154, 155, 155, 155, 155, 170, 170, 176, 176, 176, 176, 194, 194, 205, 205, 205, 205, 229, 229, 233, 233, 233, 233, 294, 294, 294, 294, 300, 300, 333, 333, 371, 371, 384, 384, 384, 384, 404, 404, 404, 404, 420, 420]}}, "density_of_states": {"bin_width_cm-1": 25, "percent_of_modes": [0, 0, 1, 2, 4, 9, 11, 10, 14, 6, 3, 7, 4, 3, 5, 10, 10, 2]}, "mean_frequency_cm-1": 252, "mean_frequency_by_element_cm-1": {"Mn": 212, "Si": 320}, "debye_temperature_of_the_mean_frequency_K": 484, "widest_gap_cm-1": 0, "zero_point_energy_meV_per_atom": 47.0, "vibrational_free_energy_meV_per_atom": {"50 K": 47, "100 K": 45, "200 K": 34, "298 K": 14, "600 K": -89, "1000 K": -283}, "vibrational_entropy_J_per_K_mol_atoms": {"50 K": 1.0, "100 K": 5.4, "200 K": 15.7, "298 K": 23.9, "600 K": 40.1, "1000 K": 52.5}, "isochoric_heat_capacity_J_per_K_mol_atoms": {"50 K": 3.0, "100 K": 10.5, "200 K": 18.8, "298 K": 21.8, "600 K": 24.1, "1000 K": 24.6}, "isochoric_specific_heat_at_298_K_J_per_g_K": 0.486, "mean_on_site_force_constant_N_per_m": {"Mn": 167, "Si": 184}, "rms_displacement_along_one_axis_at_298_K_Å": {"Mn": 0.07, "Si": 0.07}, "rms_displacement_along_one_axis_at_0_K_Å": {"Mn": 0.041, "Si": 0.047}, "rms_displacement_by_axis_at_298_K_Å": {"Mn": {"c": 0.074, "perpendicular to c": 0.068}, "Si": {"c": 0.081, "perpendicular to c": 0.063}}}, "measured": ["Measured: heat capacity 46.7 cal/(mol K) (293 K).", "Measured: heat capacity 195.49 J/(mol K), or 24.436 J/(K·mol of atoms) (298.15 K).", "Measured: heat capacity 46.715 cal/(mol K), or 24.432 J/(K·mol of atoms) (298 K).", "Measured: standard entropy 57.097 cal/(mol K) (298 K).", "Measured: standard entropy 57 cal/(mol K) (D88, 298 K)."], "ground_state": {"method": "r²SCAN", "program": "dft", "energy_above_hull_meV_per_atom": 0, "magnetic_order": "ferromagnetic"}, "notes_on_the_results": {"notes": ["The zone's boundary is listed only where a wave doubles the cell. The softest mode there has 79% of its kinetic energy on Mn and 21% on Si, and moves the atoms mostly along c. Mn moves furthest.", "The spectrum has no gap wider than 6 cm⁻¹.", "The forces are those of its calculated ferromagnetic order at 0 K."]}, "run_times": {"this_property": ["r²SCAN single point (16 atoms, 576 k-points, spin-polarised): 42 s on 16 vCPUs (AMD EPYC).", "r²SCAN single point, 24 runs (spin-polarised): from 2.2 min (16 atoms, 576 k-points) to 7.8 min (32 atoms, 288 k-points) on 16 vCPUs, summing to 98 min.", "r²SCAN single point, 10 runs (64 atoms, 144 k-points, spin-polarised): 5.1 to 6.7 min each on 32 vCPUs (AMD EPYC), summing to 58 min.", "phonopy, phonon spectrum and thermal properties from given force constants (16 atoms): 2 s on 4 vCPUs (Intel Xeon).", "phonopy, phonon density of states from given force constants (16 atoms): 1 s on 4 vCPUs (Intel Xeon).", "phonopy, phonon dispersion from given force constants (16 atoms): 1 s on 4 vCPUs (Intel Xeon).", "Together these used 58 vCPU-hours."]}}